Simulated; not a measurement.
{"subject": "A step of wet etching: the Si–Si bond of Si(GeH₃)₂(OH)–SiH₃, attacked in water by F⁻, with 3 further water molecules", "context": "The cluster is a free molecule that stands for one site of SiGe, with no lattice to hold it. The etchant is met in ammonium fluoride and buffered HF. Clusters and etchants are crossed systematically, so this needn't be a workable etch, and one step's rate isn't a film's etch rate.", "cluster_smiles": "O[Si:1]([GeH3])([GeH3])[SiH3:2]", "etchant_smiles": "[F-:3]", "numbered_atoms": "1 is the centre, 2 leaves it, and 3 or an atom like it attacks. Protons on N, O, S and halogens are free to move, so the names are of the starting forms.", "total_charge": -1, "method": {"search": "A learned potential (OrbMol-v2), with a correction for the solvent that we fitted to DFT, searched at random for the complexes, intermediates and saddles, with protons passing directly or by way of the other molecules. It kept only paths on which the named etchant breaks the named bond, though a water may bind the centre too, and which leave the cluster's other bonds whole. So an attack by another of the molecules, on another bond or on a capping group may be faster. Most of that search ran on a quicker network that we taught to copy the potential, which then refined the lowest. All structures are closed shells, so no path by way of radicals, or of the solid's own electrons and holes, was searched.", "structures_and_vibrations": "B3LYP-D4 in PySCF, in a C-PCM continuum of water with SMD's radii (but at least 2 Å for metals), then converged the lowest candidates, followed each saddle downhill to both its ends by relaxations in short steps, and gave the vibrations, by differences of its forces. Its basis is def2-SVP on H to F, and def2-TZVP on heavier atoms without the main groups' f functions, with diffuse functions on N, chalcogens and halogens. Every structure, vibration and energy here is from DFT or beyond. ", "energies": "Final energies are single points by PySCF, in the def2-TZVPD basis with density fitting, in SMD's continuum of water at 25 °C, with SMD18's radii for Br and I and at least 2 Å for each metal. Elements past Kr have def2's scalar-relativistic core potentials, and there is no other relativity, no spin–orbit coupling and no counterpoise correction. The second continuum is C-PCM, with 1.2 times the van der Waals radii (1.32 Å for H, and at least 2.4 Å for metals) and no surface tensions. The values in a vacuum are on the same structures. There most ions with two or more negative charges don't bind their last electrons, which only the basis holds in. CCSD(T) is a composite estimate of its basis limit in a vacuum, with ωB97M-V's solvation energy added: Hartree–Fock in quadruple zeta, MP2's correlation extrapolated from triple and quadruple zeta (both by PySCF), and Psi4's DLPNO-CCSD(T) less its local MP2 in triple zeta, with its normal cut-offs, but for a tight one on pairs and looser ones on triples. The bases are jun-cc-pV(n+d)Z for H, B to F and Al to Cl, cc-pwCVnZ for the d block, and aug-cc-pwCVnZ less its highest diffuse shell for the heavier p block, with core potentials from Cu on. The d block's outer cores and the heavier p block's d shells are correlated, and other cores are frozen. On 14 small reactions of ours, the local approximation was 0.014 eV (0.6% of their mean size) from canonical CCSD(T) on average, and at most 0.04 eV (3%), and bound every complex a little too weakly.", "charges_and_bond_orders": "Charges, Wiberg's bond orders (both in intrinsic atomic orbitals) and frontier levels are ωB97M-V's in SMD. Atoms are numbered by their lines in that point's own structure, and angles are in degrees.", "free_energies": "A free energy adds to each method's energy the zero-point and thermal terms of a rigid rotor and harmonic oscillator, with Grimme's free-rotor entropy for soft modes, at 1 mol/L. Each state is the lowest arrangement that was found for it, with no symmetry number or entropy of conformers, so values are for one bond. Changes of conformer and of hydrogen bonds, the moves of protons away from an intermediate's centre or within the reactants' and products' complexes, and a metal's uptake of water are all taken to be fast.", "barriers_and_rates": "The barrier is the largest rise in free energy along the path, from the separate reactants, their complex, or any intermediate that is reached before that rise's top. B3LYP-D4, with estimated thermal terms, judges which minima off the path are so reached. But where such a minimum seemed deep enough to raise the barrier, and its way in lay within about 30 kJ/mol of that top, ωB97M-V at 25 °C settles it for all methods. Every method's barrier is along the path that is lowest by ωB97M-V, which needn't be its own lowest. Rates are Eyring's, with no tunnelling or recrossing. The continuum is that of pure water at 25 °C at every temperature, which is a rough stand-in for a hot or concentrated bath, and its own entropy is counted in the energy. Bringing molecules together costs a gas's entropy here, so a barrier from the separate reactants probably grows too fast with temperature, by roughly 15 kJ/mol in 100 K, and these rates give no reliable activation energy."}, "known_errors": "These calculations missed their check against measurements, in every method. On 31 measured rates of molecules in water, ωB97M-V's barriers are 13 kJ/mol (17%) off on average, which is over a hundredfold in rate. It orders 49 of 53 clearly different pairs of molecules' rates rightly, but its differences are about as far off as the measured ones are large. Against 19 etch rates of Si, Ge and their compounds, each taken as one site's barrier, it's 27 kJ/mol (30%) off, and orders only 16 of 21 clear pairs rightly, so it doesn't predict selectivities. Its 22 activation energies are 30 kJ/mol (51%) too low on average. No molecule tested an oxidation, fluoride's attack on Si, or any bond of Si or Ge but Si–O, and nothing tested HfO₂, ZrO₂, a low-k film or any III–V compound but AlN. For Si–Si and Si–H bonds, ωB97M-V's barriers are 4 kJ/mol (5%) off on average against five etch rates of silicon, in baths with no oxidant. In our own tests, three new searches in place of the one, with an earlier and less thorough way of following them up, moved 102 barriers by 4 kJ/mol (6%) on average, 13 of them by over 10, and by at most 26. Converging and vibrating the structures again in a triple-zeta basis on every atom moved 21 smaller cases' barriers by 1.2 kJ/mol (1.4%) on average, and by at most 4. The forces leave out the grid's response. Adding it, on a finer grid, moved 34 structures' free energies by 0.3 kJ/mol on average (0.4% of a typical barrier), and by at most 3.", "separate_reactants": {"about": "The zero of every level is the cluster alone at 1 mol/L, and the etchant together with its waters at 1 mol/L, each in the continuum.", "cluster": {"centre": "Si2", "centre's_charge": 0.59, "centre's_neighbours": [{"atoms": "Si2–Si3", "group": "SiH₃, which leaves", "length_ang": 2.346, "bond_order": 0.97, "charge": 0.39}, {"atoms": "Si2–O1", "group": "OH", "length_ang": 1.681, "bond_order": 0.74, "charge": -0.9, "hydrogen_bonds_accepted": 0, "angle_from_the_leaving_atom": 105}, {"atoms": "Si2–Ge4", "group": "GeH₃", "length_ang": 2.4, "bond_order": 0.94, "charge": 0.19, "angle_from_the_leaving_atom": 110}, {"atoms": "Si2–Ge5", "group": "GeH₃", "length_ang": 2.4, "bond_order": 0.94, "charge": 0.19, "angle_from_the_leaving_atom": 110}], "highest_filled_eV": -9.068, "lowest_empty_eV": 0.81}, "etchant_with_its_waters": {"molecules": "F⁻ + 3 H₂O", "highest_filled_eV": -11.043, "imaginary_modes_counted_as_real_per_cm": ["44i"]}}, "mechanism": "associative: the centre takes a new group, and the bond breaks afterwards", "lowest_path_found": [{"point": "the reactants' complex", "molecules": "Ge₂Si₂H₁₀O + F⁻ + 3 H₂O", "free_energy_at_25_C_kJ_per_mol": {"ωB97M-V": 18.4, "PBE0-D3(BJ)": 15.3, "r²SCAN-D4": 12.4, "LC-ωPBE-D3(BJ)": 20.8, "ωB97M-V in C-PCM": 20.4}, "energy_without_thermal_terms_by_ωB97M-V_kJ_per_mol": -49.5, "centre": "Si2", "centre's_charge": 0.59, "centre's_neighbours": [{"atoms": "Si2–Si5", "group": "SiH₃, which leaves", "length_ang": 2.347, "bond_order": 0.97, "charge": 0.38}, {"atoms": "Si2–O1", "group": "OH", "length_ang": 1.663, "bond_order": 0.77, "charge": -0.91, "hydrogen_bonds_accepted": 1, "angle_from_the_leaving_atom": 107}, {"atoms": "Si2–Ge3", "group": "GeH₃", "length_ang": 2.402, "bond_order": 0.94, "charge": 0.2, "angle_from_the_leaving_atom": 108}, {"atoms": "Si2–Ge4", "group": "GeH₃", "length_ang": 2.401, "bond_order": 0.94, "charge": 0.17, "angle_from_the_leaving_atom": 109}]}, {"point": "saddle 1", "what": "Between the two ends of its descents, Si2–F6 forms.", "unstable_mode_per_cm": "79i", "that_mode_mostly_changes": ["Si2–F6"], "free_energy_at_25_C_kJ_per_mol": {"ωB97M-V": 37.8, "PBE0-D3(BJ)": 47.3, "r²SCAN-D4": 36.0, "LC-ωPBE-D3(BJ)": 53.2, "ωB97M-V in C-PCM": 29.1}, "energy_without_thermal_terms_by_ωB97M-V_kJ_per_mol": -35.1, "centre": "Si2", "centre's_charge": 0.76, "centre's_neighbours": [{"atoms": "Si2–Si5", "group": "SiH₃, which leaves", "length_ang": 2.351, "bond_order": 0.93, "charge": 0.34}, {"atoms": "Si2–O1", "group": "OH", "length_ang": 1.678, "bond_order": 0.74, "charge": -0.91, "hydrogen_bonds_accepted": 0, "angle_from_the_leaving_atom": 121}, {"atoms": "Si2–Ge3", "group": "GeH₃", "length_ang": 2.401, "bond_order": 0.91, "charge": 0.17, "angle_from_the_leaving_atom": 116}, {"atoms": "Si2–Ge4", "group": "GeH₃", "length_ang": 2.46, "bond_order": 0.83, "charge": 0.07, "angle_from_the_leaving_atom": 99}, {"atoms": "Si2–F6", "group": "F", "length_ang": 2.091, "bond_order": 0.22, "charge": -0.65, "hydrogen_bonds_accepted": 2, "angle_from_the_leaving_atom": 80}]}, {"point": "intermediate 1", "what": "an adduct", "molecules": "Ge₂Si₂H₁₀OF⁻ + 3 H₂O", "free_energy_at_25_C_kJ_per_mol": {"ωB97M-V": 28.1, "PBE0-D3(BJ)": 34.9, "r²SCAN-D4": 27.6, "LC-ωPBE-D3(BJ)": 43.4, "ωB97M-V in C-PCM": 18.6}, "energy_without_thermal_terms_by_ωB97M-V_kJ_per_mol": -43.8, "centre": "Si2", "centre's_charge": 0.86, "centre's_neighbours": [{"atoms": "Si2–Si5", "group": "SiH₃, which leaves", "length_ang": 2.35, "bond_order": 0.93, "charge": 0.33}, {"atoms": "Si2–O1", "group": "OH", "length_ang": 1.714, "bond_order": 0.67, "charge": -0.87, "hydrogen_bonds_accepted": 1, "angle_from_the_leaving_atom": 121}, {"atoms": "Si2–Ge3", "group": "GeH₃", "length_ang": 2.405, "bond_order": 0.9, "charge": 0.14, "angle_from_the_leaving_atom": 117}, {"atoms": "Si2–Ge4", "group": "GeH₃", "length_ang": 2.551, "bond_order": 0.72, "charge": -0.02, "angle_from_the_leaving_atom": 90}, {"atoms": "Si2–F6", "group": "F", "length_ang": 1.805, "bond_order": 0.38, "charge": -0.65, "hydrogen_bonds_accepted": 1, "angle_from_the_leaving_atom": 92}]}, {"point": "saddle 2", "what": "Between the two ends of its descents, Si2–Si5 breaks.", "unstable_mode_per_cm": "39i", "that_mode_mostly_changes": ["Si2–Si5"], "free_energy_at_25_C_kJ_per_mol": {"ωB97M-V": 67.0, "PBE0-D3(BJ)": 76.7, "r²SCAN-D4": 71.8, "LC-ωPBE-D3(BJ)": 92.1, "ωB97M-V in C-PCM": 61.3}, "energy_without_thermal_terms_by_ωB97M-V_kJ_per_mol": 6.4, "centre": "Si2", "centre's_charge": 1.16, "centre's_neighbours": [{"atoms": "Si2–Si5", "group": "SiH₃, which leaves", "length_ang": 3.689, "bond_order": 0.07, "charge": -0.28}, {"atoms": "Si2–O1", "group": "OH", "length_ang": 1.659, "bond_order": 0.73, "charge": -0.9, "hydrogen_bonds_accepted": 1, "angle_from_the_leaving_atom": 63}, {"atoms": "Si2–Ge3", "group": "GeH₃", "length_ang": 2.4, "bond_order": 0.92, "charge": 0.16, "angle_from_the_leaving_atom": 79}, {"atoms": "Si2–Ge4", "group": "GeH₃", "length_ang": 2.401, "bond_order": 0.92, "charge": 0.18, "angle_from_the_leaving_atom": 83}, {"atoms": "Si2–F6", "group": "F", "length_ang": 1.648, "bond_order": 0.59, "charge": -0.58, "hydrogen_bonds_accepted": 1, "angle_from_the_leaving_atom": 164}]}, {"point": "intermediate 2", "what": "an intermediate with the bond broken and a new group on the centre", "molecules": "Ge₂SiH₇OF + SiH₃⁻ + 3 H₂O", "free_energy_at_25_C_kJ_per_mol": {"ωB97M-V": 53.6, "PBE0-D3(BJ)": 60.7, "r²SCAN-D4": 53.5, "LC-ωPBE-D3(BJ)": 76.6, "ωB97M-V in C-PCM": 51.4}, "energy_without_thermal_terms_by_ωB97M-V_kJ_per_mol": -7.2, "centre": "Si2", "centre's_charge": 1.16, "centre's_neighbours": [{"atoms": "Si2–Si5", "group": "SiH₃, which leaves", "length_ang": 4.122, "bond_order": 0, "charge": -0.24}, {"atoms": "Si2–O1", "group": "OH", "length_ang": 1.64, "bond_order": 0.81, "charge": -0.89, "hydrogen_bonds_accepted": 1, "angle_from_the_leaving_atom": 46}, {"atoms": "Si2–Ge3", "group": "GeH₃", "length_ang": 2.394, "bond_order": 0.94, "charge": 0.18, "angle_from_the_leaving_atom": 149}, {"atoms": "Si2–Ge4", "group": "GeH₃", "length_ang": 2.399, "bond_order": 0.93, "charge": 0.16, "angle_from_the_leaving_atom": 72}, {"atoms": "Si2–F6", "group": "F", "length_ang": 1.646, "bond_order": 0.59, "charge": -0.6, "hydrogen_bonds_accepted": 0, "angle_from_the_leaving_atom": 100}]}, {"point": "saddle 3", "what": "Between the two ends of its descents, H10 moves from O1 to Si5.", "unstable_mode_per_cm": "812i", "that_mode_mostly_changes": ["Si5–H10", "O1–H10"], "free_energy_at_25_C_kJ_per_mol": {"ωB97M-V": 50.4, "PBE0-D3(BJ)": 55.0, "r²SCAN-D4": 43.1, "LC-ωPBE-D3(BJ)": 71.1, "ωB97M-V in C-PCM": 46.0}, "energy_without_thermal_terms_by_ωB97M-V_kJ_per_mol": 0.6, "note": "By ωB97M-V, with the thermal terms, it lies under a neighbouring minimum, and so is no barrier from that side.", "centre": "Si2", "centre's_charge": 1.17, "centre's_neighbours": [{"atoms": "Si2–Si5", "group": "SiH₃, which leaves", "length_ang": 4.08, "bond_order": 0, "charge": -0.09}, {"atoms": "Si2–O1", "group": "OH", "length_ang": 1.624, "bond_order": 0.86, "charge": -0.94, "hydrogen_bonds_accepted": 1, "angle_from_the_leaving_atom": 43}, {"atoms": "Si2–Ge3", "group": "GeH₃", "length_ang": 2.401, "bond_order": 0.92, "charge": 0.14, "angle_from_the_leaving_atom": 73}, {"atoms": "Si2–Ge4", "group": "GeH₃", "length_ang": 2.397, "bond_order": 0.93, "charge": 0.17, "angle_from_the_leaving_atom": 145}, {"atoms": "Si2–F6", "group": "F", "length_ang": 1.65, "bond_order": 0.58, "charge": -0.6, "hydrogen_bonds_accepted": 0, "angle_from_the_leaving_atom": 106}], "other_changing_bonds": [{"atoms": "O1–H10", "length_ang": 1.158, "bond_order": 0.46}, {"atoms": "Si5–H10", "length_ang": 1.929, "bond_order": 0.45}]}, {"point": "the products' complex", "molecules": "Ge₂SiH₆OF⁻ + SiH₄ + 3 H₂O", "free_energy_at_25_C_kJ_per_mol": {"ωB97M-V": -58.3, "PBE0-D3(BJ)": -35.6, "r²SCAN-D4": -54.6, "LC-ωPBE-D3(BJ)": -37.9, "ωB97M-V in C-PCM": -61.4}, "energy_without_thermal_terms_by_ωB97M-V_kJ_per_mol": -119.5, "centre": "Si2", "centre's_charge": 1.21, "centre's_neighbours": [{"atoms": "Si2–Si5", "group": "SiH₄, which leaves", "length_ang": 4.522, "bond_order": 0, "charge": 0.56}, {"atoms": "Si2–O1", "group": "O", "length_ang": 1.588, "bond_order": 1.01, "charge": -1.07, "hydrogen_bonds_accepted": 2}, {"atoms": "Si2–Ge3", "group": "GeH₃", "length_ang": 2.409, "bond_order": 0.88, "charge": 0.11}, {"atoms": "Si2–Ge4", "group": "GeH₃", "length_ang": 2.408, "bond_order": 0.88, "charge": 0.12}, {"atoms": "Si2–F6", "group": "F", "length_ang": 1.66, "bond_order": 0.56, "charge": -0.61, "hydrogen_bonds_accepted": 0}]}], "barrier": {"at_25_C_kJ_per_mol": {"ωB97M-V": 67.0, "PBE0-D3(BJ)": 76.7, "r²SCAN-D4": 71.8, "LC-ωPBE-D3(BJ)": 92.1, "ωB97M-V in C-PCM": 61.3}, "range_over_the_methods_kJ_per_mol": 30.8, "that_range_as_percent_of_ωB97M-V's_barrier": 46, "by_ωB97M-V_it_runs": "from the separate reactants to saddle 2", "its_parts_by_ωB97M-V_kJ_per_mol": {"energy_in_a_vacuum": -82.7, "the_continuum": 89.1, "zero_point_energy": 4.5, "thermal_enthalpy": -1.1, "minus_T_times_entropy": 57.2}, "the_same_rise_by_the_structures'_B3LYP-D4_kJ_per_mol": 89.7}, "rates": [{"celsius": 25, "barrier_by_ωB97M-V_kJ_per_mol": 67.0, "log10_of_the_rate_per_second_with_1_mol_per_L_of_etchant": {"ωB97M-V": 1.0, "PBE0-D3(BJ)": -0.6, "r²SCAN-D4": 0.2, "LC-ωPBE-D3(BJ)": -3.3, "ωB97M-V in C-PCM": 2.1}, "log10_of_the_dilute_rate_constant_from_the_separate_reactants_by_ωB97M-V_L_per_mol_s": 1.0}, {"celsius": 80, "barrier_by_ωB97M-V_kJ_per_mol": 77.4, "log10_of_the_rate_per_second_with_1_mol_per_L_of_etchant": {"ωB97M-V": 1.4, "PBE0-D3(BJ)": 0.0, "r²SCAN-D4": 0.7, "LC-ωPBE-D3(BJ)": -2.3, "ωB97M-V in C-PCM": 2.3}}], "another_path": {"mechanism": "associative: the centre takes a new group, and the bond breaks afterwards", "points": ["the reactants' complex", "saddle 1", "intermediate 1", {"point": "saddle 4", "what": "Between the two ends of its descents, Si2–Si5 breaks and H20 moves from O1 to Si5.", "unstable_mode_per_cm": "53i", "that_mode_mostly_changes": ["Si2–Si5", "Si5–H20"], "free_energy_at_25_C_kJ_per_mol": {"ωB97M-V": 69.6, "PBE0-D3(BJ)": 79.5, "r²SCAN-D4": 75.2, "LC-ωPBE-D3(BJ)": 94.8, "ωB97M-V in C-PCM": 64.1}, "energy_without_thermal_terms_by_ωB97M-V_kJ_per_mol": 5.0, "centre": "Si2", "centre's_charge": 1.16, "centre's_neighbours": [{"atoms": "Si2–Si5", "group": "SiH₃, which leaves", "length_ang": 3.618, "bond_order": 0.09, "charge": -0.28}, {"atoms": "Si2–O1", "group": "OH", "length_ang": 1.662, "bond_order": 0.72, "charge": -0.89, "hydrogen_bonds_accepted": 1, "angle_from_the_leaving_atom": 66}, {"atoms": "Si2–Ge3", "group": "GeH₃", "length_ang": 2.401, "bond_order": 0.92, "charge": 0.16, "angle_from_the_leaving_atom": 83}, {"atoms": "Si2–Ge4", "group": "GeH₃", "length_ang": 2.397, "bond_order": 0.93, "charge": 0.18, "angle_from_the_leaving_atom": 78}, {"atoms": "Si2–F6", "group": "F", "length_ang": 1.651, "bond_order": 0.59, "charge": -0.58, "hydrogen_bonds_accepted": 1, "angle_from_the_leaving_atom": 166}], "other_changing_bonds": [{"atoms": "Si5–H20", "length_ang": 2.372, "bond_order": 0.14}]}, "the products' complex"], "barrier_at_25_C_kJ_per_mol": {"ωB97M-V": 69.6, "PBE0-D3(BJ)": 79.5, "r²SCAN-D4": 75.2, "LC-ωPBE-D3(BJ)": 94.8, "ωB97M-V in C-PCM": 64.1}}, "net_reaction": {"about": "That bond's reaction with the neutral reagent, between separate molecules in the continuum with no explicit water, each at 1 mol/L but for water, which is pure. Against eight measured equilibria, ωB97M-V's net reactions are 28 kJ/mol (109%) too favourable for the four in which HF replaces a borate's OH, and 6 (47%) off on average for the rest. Against the NBS tables (Wagman et al., J. Phys. Chem. Ref. Data 11, Suppl. 2, 1982), ωB97M-V in SMD hydrates a lone HF 14 kJ/mol (43%) too weakly, and a water 4 kJ/mol (16%) too strongly, which by itself makes the side with HF too high.", "smiles": "F + O[Si]([SiH3])([GeH3])[GeH3] >> O[Si](F)([GeH3])[GeH3] + [SiH4]", "free_energy_at_25_C_kJ_per_mol": {"ωB97M-V": -136.1, "PBE0-D3(BJ)": -110.9, "r²SCAN-D4": -128.9, "LC-ωPBE-D3(BJ)": -119.7, "CCSD(T)": -128.0, "ωB97M-V in C-PCM": -136.0}, "energy_without_thermal_terms_by_ωB97M-V_kJ_per_mol": -128.7}, "starts_in_the_search": 8669, "series": ["Si(OH)–SiH₃, with SiH₃ or GeH₃ on the centre, in which what changes is the number of GeH₃ groups on the centre", "Si(GeH₃)₂(OH)–SiH₃ with each etchant"], "structures_ang": {"the separate cluster": ["O -1.210 1.393 1.135", "Si -0.273 0.333 0.229", "Si 0.037 1.386 -1.844", "Ge -1.386 -1.772 -0.071", "Ge 1.848 -0.059 1.283", "H -1.451 1.127 2.036", "H 0.862 0.504 -2.712", "H 0.740 2.688 -1.684", "H -1.265 1.635 -2.519", "H -1.662 -2.449 1.289", "H -2.736 -1.600 -0.801", "H -0.504 -2.723 -0.908", "H 2.630 1.258 1.482", "H 1.662 -0.716 2.669", "H 2.707 -1.005 0.417"], "the reactants' complex": ["O 0.286 1.440 -0.146", "Si 1.091 0.005 0.098", "Ge 1.700 -0.321 2.398", "Ge -0.223 -1.875 -0.611", "Si 3.054 0.093 -1.186", "F -2.081 1.545 0.652", "O -2.397 -0.099 2.657", "O -3.081 0.554 -1.537", "O -0.769 1.567 -2.801", "H -0.666 1.508 0.213", "H 2.380 0.935 2.986", "H 0.486 -0.652 3.296", "H 2.692 -1.499 2.521", "H -1.588 -1.922 0.109", "H -0.493 -1.845 -2.132", "H 0.522 -3.191 -0.292", "H 3.937 1.210 -0.752", "H 2.742 0.283 -2.629", "H 3.803 -1.183 -1.031", "H -0.261 1.625 -1.967", "H -1.502 -0.388 2.887", "H -2.999 -0.409 -1.463", "H -2.743 0.905 -0.666", "H -1.623 1.186 -2.498", "H -2.266 0.526 1.894"], "saddle 1": ["O 1.265 -0.935 0.064", "Si -0.292 -0.743 -0.531", "Ge -2.161 -1.178 0.913", "Ge -0.256 -2.905 -1.703", "Si -0.707 0.674 -2.361", "F -0.266 1.106 0.445", "O 2.672 0.868 1.780", "O 1.690 2.839 0.011", "O 0.168 1.098 3.057", "H 1.644 -0.237 0.643", "H -1.672 -1.633 2.311", "H -3.062 -2.322 0.380", "H -3.088 0.040 1.146", "H -0.090 -4.165 -0.797", "H -1.568 -3.184 -2.499", "H 0.871 -3.061 -2.771", "H -0.968 -0.065 -3.631", "H 0.476 1.548 -2.609", "H -1.877 1.570 -2.139", "H 2.549 1.630 1.174", "H 1.924 0.961 2.409", "H 1.974 2.746 -0.910", "H 0.909 2.236 0.096", "H -0.036 1.975 3.415", "H -0.102 1.138 2.106"], "intermediate 1": ["O 0.608 -1.422 -0.390", "Si 0.727 0.247 -0.758", "Ge -0.473 1.897 0.516", "Ge -1.284 -0.095 -2.290", "Si 2.004 1.013 -2.576", "F 2.141 0.334 0.360", "O 1.761 -0.395 3.004", "O -1.003 -0.783 3.271", "O -1.681 -2.100 0.963", "H -0.874 -1.900 0.428", "H -1.838 1.363 1.016", "H -0.809 3.107 -0.394", "H 0.259 2.470 1.757", "H -1.066 -1.057 -3.508", "H -2.555 -0.707 -1.608", "H -1.862 1.188 -2.977", "H 3.328 1.621 -2.252", "H 1.227 2.032 -3.337", "H 2.271 -0.110 -3.522", "H 0.789 -0.527 3.082", "H 1.902 -0.115 2.078", "H 1.315 -1.731 0.199", "H -1.180 -1.392 4.004", "H -1.306 -1.265 2.461", "H -2.400 -1.674 0.472"], "saddle 2": ["O -0.935 -0.108 1.196", "Si -0.851 0.539 -0.329", "Ge 1.016 -0.283 -1.593", "Ge -2.949 0.486 -1.494", "Si -1.389 -3.102 -0.079", "F -0.550 2.124 0.007", "O 2.113 3.344 0.066", "O 3.191 1.118 1.321", "O 1.149 0.295 2.961", "H -1.096 -1.102 1.060", "H 2.060 -0.950 -0.676", "H 1.707 0.858 -2.372", "H 0.528 -1.332 -2.612", "H -3.262 1.871 -2.105", "H -2.898 -0.543 -2.638", "H -4.097 0.103 -0.538", "H -2.194 -4.167 0.660", "H -2.070 -3.245 -1.434", "H -0.161 -3.952 -0.383", "H 2.521 2.559 0.502", "H 2.467 0.810 1.922", "H 3.266 0.420 0.652", "H 0.371 0.164 2.369", "H 0.884 0.999 3.571", "H 1.181 3.092 -0.034"], "intermediate 2": ["O -0.148 -0.851 -0.882", "Si -1.552 -0.164 -0.386", "Ge -1.843 1.923 -1.522", "Ge -1.742 -0.065 2.003", "Si 0.975 -3.004 1.209", "F -2.785 -1.128 -0.891", "O 1.531 0.496 -2.579", "O 1.950 2.213 -0.471", "O 2.383 0.237 1.450", "H 0.314 -1.512 -0.219", "H -1.415 1.817 -3.000", "H -1.002 3.024 -0.846", "H -3.324 2.353 -1.468", "H -1.803 -1.471 2.634", "H -0.550 0.701 2.607", "H -3.038 0.687 2.380", "H -0.160 -4.003 1.371", "H 1.293 -2.797 2.682", "H 2.091 -3.982 0.875", "H 0.921 -0.061 -2.040", "H 0.966 0.885 -3.264", "H 1.095 2.644 -0.316", "H 1.809 1.672 -1.287", "H 2.192 0.921 0.768", "H 1.842 -0.536 1.191"], "saddle 3": ["O -0.290 0.271 -1.145", "Si -1.306 -0.818 -0.497", "Ge -2.340 -0.032 1.523", "Ge -0.236 -2.951 -0.278", "Si -0.745 3.222 -0.365", "F -2.558 -1.058 -1.545", "O 2.173 -0.391 -2.026", "O 2.977 -0.878 0.543", "O 1.616 1.281 1.659", "H -0.413 1.381 -0.839", "H -3.168 1.250 1.289", "H -3.294 -1.113 2.079", "H -1.283 0.265 2.604", "H 0.578 -3.305 -1.541", "H -1.273 -4.070 -0.043", "H 0.729 -2.946 0.927", "H -2.148 3.665 -0.721", "H -0.673 3.690 1.073", "H 0.068 4.306 -1.042", "H 2.083 -1.191 -2.565", "H 2.739 -0.774 -0.413", "H 2.514 -1.683 0.821", "H 1.245 -0.147 -1.772", "H 2.078 0.509 1.256", "H 0.923 1.514 1.018"], "the products' complex": ["O 1.088 0.696 1.145", "Si -0.352 0.720 1.814", "Ge -1.959 1.988 0.545", "Ge -1.185 -1.456 2.422", "Si -0.876 -1.026 -2.324", "F -0.306 1.520 3.267", "O 2.729 -0.418 -2.091", "O 2.255 -1.562 0.439", "O 1.524 1.946 -1.141", "H -0.585 0.250 -3.021", "H -1.459 3.427 0.268", "H -3.321 2.112 1.269", "H -2.245 1.343 -0.831", "H -2.454 -1.359 3.302", "H -1.561 -2.301 1.185", "H -0.138 -2.265 3.225", "H -0.364 -0.976 -0.940", "H -0.234 -2.146 -3.056", "H -2.344 -1.246 -2.300", "H 2.312 0.448 -1.879", "H 2.629 -0.917 -1.250", "H 1.819 -0.715 0.762", "H 3.044 -1.666 0.991", "H 1.328 1.505 -0.259", "H 0.655 2.098 -1.541"], "saddle 4": ["O 0.627 -1.335 -0.234", "Si -0.780 -0.486 -0.485", "Ge -0.820 1.651 0.609", "Ge -2.754 -1.814 -0.193", "Si -0.379 -1.717 2.894", "F -0.665 -0.175 -2.102", "O 2.514 2.399 -1.140", "O 3.098 -0.264 -0.836", "O 0.658 2.201 -3.197", "H 2.228 -0.687 -0.646", "H 0.537 1.958 1.274", "H -1.911 1.667 1.697", "H -1.132 2.780 -0.399", "H -2.420 -3.316 -0.287", "H -3.390 -1.534 1.182", "H -3.800 -1.480 -1.282", "H -1.305 -0.681 3.517", "H 0.639 -1.779 4.029", "H -1.182 -2.955 3.277", "H 0.597 -1.609 0.735", "H 2.060 2.656 -0.323", "H 3.384 -0.647 -1.679", "H 2.747 1.446 -1.007", "H 0.140 1.420 -2.943", "H 1.308 2.303 -2.462"]}, "run_times": ["search by a learned potential (OrbMol-v2) plus a model of solvation (25 atoms): 473 s on 32 vCPUs (AMD EPYC).", "convergence of saddles, with the descents to their ends, by B3LYP-D4 in C-PCM water, in PySCF, 4 runs (25 atoms): 757 to 1,666 s each on 8 vCPUs (AMD EPYC).", "relaxation of the lowest candidates by B3LYP-D4 in C-PCM water, in PySCF, 5 runs (15 to 25 atoms): 229 to 673 s each on 8 vCPUs (AMD EPYC).", "vibrations by B3LYP-D4 in C-PCM water, in PySCF, 10 runs (12 to 25 atoms): 107 to 1,249 s each on 16 vCPUs (AMD EPYC, Intel Xeon).", "def2-TZVPD single points in PySCF, in four functionals in SMD water, and in ωB97M-V also in C-PCM and a vacuum, 14 runs (2 to 25 atoms): 11 to 1,303 s each on 4 vCPUs (AMD EPYC, Intel Xeon).", "search by a learned potential (OrbMol-v2) plus a model of solvation, 3 runs (10 to 15 atoms): 99 to 170 s each on 16 vCPUs (AMD EPYC, Intel Xeon).", "relaxation of the lowest candidates by B3LYP-D4 in C-PCM water, in PySCF, 4 runs (2 to 12 atoms): 12 to 159 s each on 4 vCPUs (AMD EPYC, Intel Xeon).", "vibrations by B3LYP-D4 in C-PCM water, in PySCF, 3 runs (2 to 10 atoms): 7 to 75 s each on 4 vCPUs (AMD EPYC, Intel Xeon).", "search by a learned potential (OrbMol-v2) plus a model of solvation, 2 runs (2 to 5 atoms): 11 to 16 s each on 4 vCPUs (AMD EPYC)."]}